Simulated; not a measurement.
{"formula": "CrRu5Ir6", "space_group": "Cmmm", "property": "Bader charges", "method": {"name": "r²SCAN, with Bader's analysis of the density", "program": "our DFT code", "known_error": "In our tests on over 100 crystals, our DFT code's and VASP's mean charges of an element differed by 0.01 e in the median, and by about 0.3 e at most, in perchlorates, where our DFT code's match a calculation with all the electrons."}, "notes": ["Sites are numbered by element in the order of the structure's list, and are given only where an element's atoms differ by 0.05 e or more.", "A Bader charge is not an oxidation state: in a salt it's usually smaller, and in an alloy it also counts how the atoms share the space.", "Our own script averages the atoms' charges, and gives any maximum of the density on a bond between two like atoms of a non-metal or metalloid to those atoms.", "Electrons between the atoms, as in an electride, count as an atom's unless the density has a maximum there.", "The values leave out spin–orbit coupling.", "The remaining notes are on the crystal's structure and ground state.", "r²SCAN puts the magnetic metals Cr, Fe and Co too low in energy beside many of their compounds, so one that has been made can seem unstable, most of all where that element is among its competing phases.", "r²SCAN can give a metal moments that are too large, or that the real one lacks, and can choose the wrong order."], "values": {"mean_charges_e": {"Cr": 1.06, "Ru": 0.23, "Ir": -0.37}, "charges_of_unlike_sites_e": {"Ru1": 0.28, "Ru2": 0.17, "Ru3": 0.26, "Ir1": -0.4, "Ir2": -0.35}, "mean_basin_volumes_Å3": {"Cr": 9.1, "Ru": 12.9, "Ir": 15.3}}, "structure": {"cell": {"a": 3.808, "b": 11.435, "c": 7.614}, "sites": [["Cr", "2a", 0, 0, 0], ["Ru", "2d", 0, 0, 0.5], ["Ru", "4i", 0, 0.3308, 0], ["Ru", "4j", 0, 0.3336, 0.5], ["Ir", "4l", 0, 0.5, 0.251], ["Ir", "8n", 0, 0.1661, 0.249]], "relaxed_in": "r²SCAN", "starting_structure": "a calculated one from the Alexandria database"}, "ground_state": {"method": "r²SCAN", "program": "our DFT code", "energy_above_hull_meV_per_atom": 56, "magnetic_order": "antiferromagnetic"}, "run_times": {"this_property": ["Our DFT code, r²SCAN single point with Bader charges (24 atoms, 324 k-points, spin-polarised): 4.2 min on 16 vCPUs (Intel Xeon)."]}}